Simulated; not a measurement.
{"formula": "KEuHgBi", "space_group": "F-43m", "property": "magnetocrystalline anisotropy and orbital moments", "method": {"name": "r²SCAN with spin–orbit coupling, by second variation with a local stand-in for r²SCAN's exchange–correlation kernel in the spins' response", "program": "dft", "known_error": "We haven't tested its orbital moments against measurements."}, "notes": ["These values belong to the calculated collinear order, which may well not be the real one, and another order would have others.", "The crystal and its order are cubic, so to second order in the coupling no direction is favoured. The fourth-order constant that is left isn't calculated.", "Orbital moments are means over a site's atoms, within atomic spheres, in second variation, and positive where parallel to the atom's spin.", "The finest k-mesh has 125 points, with 80 empty bands and a smearing of 0.05 eV.", "The remaining notes are on the crystal's structure and ground state.", "r²SCAN can make the volume of a compound of divalent Eu 5% too small.", "r²SCAN puts europium's filled 4f states too high, so the real gap may be much wider than r²SCAN's.", "The ground state's two gaps alone don't show whether spin–orbit coupling has inverted the bands.", "r²SCAN+rVV10 can choose the wrong magnetic order, or give one to a crystal that really has none."], "values": {"anisotropy_constant_MJ_per_m3": null, "spin_magnetisation_T": 0.64, "orbital_moments_μB": {"spins along a": {"Eu": -0.093, "Hg": -0.007}}}, "structure": {"cell": {"a": 8.01}, "sites": [["K", "4a", 0, 0, 0], ["Eu", "4b", 0.5, 0.5, 0.5], ["Hg", "4c", 0.25, 0.25, 0.25], ["Bi", "4d", 0.75, 0.75, 0.75]], "relaxed_in": "r²SCAN+rVV10", "starting_structure": "a calculated one from the Alexandria database"}, "ground_state": {"method": "r²SCAN+rVV10", "program": "dft", "energy_above_hull_meV_per_atom": 21, "magnetic_order": "ferromagnetic"}, "repeats": [{"of": "magnetocrystalline anisotropy", "report": ["Where the record gives no value, any figure that this repeat has for it isn't a value either.", "The crystal and its order are cubic, so there is no anisotropy of second order to repeat."]}], "notes_on_the_results": {"notes": ["Spin–orbit coupling is added to the collinear state by second variation. In r²SCAN the spin moments within atomic spheres are Eu 6.95, Bi −0.08 μB. Without spin–orbit coupling, and on a rough k-mesh, the gap is about 0.4 eV."]}, "run_times": {"this_property": ["r²SCAN single point with force-theorem magnetic anisotropy (4 atoms, 5×5×5 k-mesh, spin-polarised): 43 s on 4 vCPUs (Intel Xeon)."]}}